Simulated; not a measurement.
{"formula": "Ca7SeCl12", "space_group": "R-3", "property": "Bader charges", "method": {"name": "r²SCAN+rVV10, with Bader's analysis of the density", "program": "our DFT code", "known_error": "In our tests on over 100 crystals, our DFT code's and VASP's mean charges of an element differed by 0.01 e in the median, and by about 0.3 e at most, in perchlorates, where our DFT code's match a calculation with all the electrons."}, "notes": ["A Bader charge is not an oxidation state: in a salt it's usually smaller, and in an alloy it also counts how the atoms share the space.", "Our own script averages the atoms' charges, and gives any maximum of the density on a bond between two like atoms of a non-metal or metalloid to those atoms.", "The remaining notes are on the crystal's structure and ground state.", "The gap of a halide in r²SCAN+rVV10 is typically 25 to 35% too narrow, by our tests."], "values": {"mean_charges_e": {"Ca": 1.59, "Se": -1.45, "Cl": -0.8}, "mean_basin_volumes_Å3": {"Ca": 13.3, "Se": 35.8, "Cl": 36.0}}, "structure": {"cell": {"a": 14.288, "c": 9.841}, "sites": [["Ca", "3a", 0, 0, 0], ["Ca", "18f", 0.0394, 0.1837, 0.3274], ["Se", "3b", 0, 0, 0.5], ["Cl", "18f", 0.032, 0.5831, 0.1561], ["Cl", "18f", 0.0384, 0.1657, 0.8293]], "relaxed_in": "r²SCAN+rVV10", "starting_structure": "a calculated one from the Alexandria database"}, "ground_state": {"method": "r²SCAN+rVV10", "program": "our DFT code", "energy_above_hull_meV_per_atom": 42, "magnetic_order": "none"}, "notes_on_the_results": {"notes": ["The basins leave out 3% of the cell, where the density is under 0.001 electrons per bohr³."]}, "run_times": {"this_property": ["Our DFT code, r²SCAN+rVV10 single point with Bader charges (20 atoms, 80 k-points): 18 s on 16 vCPUs (Intel Xeon)."]}}